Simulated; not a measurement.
{"formula": "CsUO2(NO3)3", "space_group": "R-3c", "property": "lattice thermal conductivity", "of": {"temperature_K": 600}, "method": {"name": "the phonons' Boltzmann equation with three-phonon, four-phonon and isotope scattering, and wave-like tunnelling between branches, on forces from r²SCAN", "program": "The DFT code, phono3py 4.13 and FourPhonon 1.3, with our own scripts for the force constants", "known_error": "In our tests near 300 K, some in PBEsol, crystals that were too anharmonic for this method or had imaginary modes came out at 0.3 to 4 times the measured value."}, "notes": ["The crystal is taken as perfectly ordered, and any mixing of its elements on one kind of site, as in a solid solution, would usually lower the conductivity, and greatly if their masses differ widely.", "An element's sites are numbered in the order in which the structure lists them.", "Wavevectors q are in the reciprocal axes of the conventional cell.", "The vibrations are calculated without spin–orbit coupling, which can shift them with such heavy atoms.", "The remaining notes are on the crystal's structure and ground state.", "Where empty 5f levels set the gap, that in r²SCAN can be far narrower than a hybrid functional's, and we haven't tested it against measurement.", "With spin–orbit coupling a gap in r²SCAN is usually too narrow, so it needn't be nearer the real one than the gap without."], "caution": "Some of these results are doubtful; see the notes after them.", "values": {"conductivity_W_per_m_K": null}, "structure": {"cell": {"a": 9.688, "c": 19.514}, "sites": [["Cs", "6b", 0, 0, 0], ["U", "6a", 0, 0, 0.25], ["N", "18e", 0.3012, 0, 0.25], ["O", "12c", 0, 0, 0.1595], ["O", "18e", 0.4262, 0, 0.25], ["O", "36f", 0.0384, 0.4999, 0.9123]], "relaxed_in": "r²SCAN", "starting_structure": "a calculated one from the Materials Project"}, "ground_state": {"method": "r²SCAN", "program": "dft", "energy_above_hull_meV_per_atom": 0, "magnetic_order": "none"}, "notes_on_the_results": {"notes": ["The conductivity isn't settled, since at 600 K the calculated widths of its phonons are on average 59.3% of their frequencies, counting none as over 100%, and we trust this perturbation theory only up to 8%. Without four-phonon scattering, whose calculated rates are unsure once they are so high, the mean width would be 12.6%. The fitted force constants give no imaginary phonon.", "The solution itself came to 1.89 W/(m K), as a mean over directions. That and the figures below may be far off, and count as no values. In our tests, crystals that were too anharmonic mostly came out at 0.4 to 0.9 times their measured conductivities, but CuI at 4 times. The force constants were fitted to the forces in 46 randomly displaced supercells, with Born charges found by perturbation theory with r²SCAN.", "By direction, the solution came to 2.46 W/(m K) in the plane of a and b, and 0.73 along c.", "The heat capacity is 2.10 MJ/(m³ K). In displacements as large as classical thermal motion's, the cubic forces are 21% of the harmonic ones. The strongest bonds set that figure, which says little of a loosely held atom. Over all the modes, most of which carry little heat, the phonons' widths are on average 59.3% of their frequencies, and would be 12.6% without four-phonon scattering. Four-phonon collisions make 61% of the scattering of those that carry the heat.", "Half of the heat is carried by phonons below 16 cm⁻¹, and nine tenths below 58, in a spectrum that reaches 1572 and whose widest gap runs from 274 to 711. Half is carried by free paths of over 0.83 nm, in modes that hold 0.53% of the heat capacity. Half is carried by phonons that are faster than 1.0 km/s, and half by those that live longer than 0.71 ps. These medians follow whichever modes still carry the heat, so more scattering can raise them. Those figures are of the mean over directions. In the worst one, half of the heat is carried by modes that hold 0.23% of the heat capacity, and the carriers' velocities have a median component that way of 1.00 km/s, and their lifetimes a median of 0.82 ps. In the best, those are 0.43%, 0.61 km/s and 0.58 ps.", "By frequency, in steps of 50 cm⁻¹ from zero, the shares of the heat are 88, 5, 1, 0, 1 and 3%, with 3% above 300. By branch, counted from the lowest at each wavevector, the first 6 carry 31, 19, 24, 3, 3 and 4%, and the other 90 together 18%.", "These are the 8 modes with the largest shares of the heat on this mesh of 225 wavevectors, each with its number of equivalent wavevectors, its frequency, speed and lifetime, and their joint share: branch 3 at q = (0, 0, 1/3), ×2, 15 cm⁻¹, 2.6 km/s, 2.3 ps, 6.6%; branch 3 at q = (0, 1/5, 1/3), ×6, 19 cm⁻¹, 2.1 km/s, 0.71 ps, 4.5%; branch 2 at q = (0, 0, 1/3), ×2, 6 cm⁻¹, 1.0 km/s, 9.4 ps, 4.3%; branch 1 at q = (0, 0, 1/3), ×2, 6 cm⁻¹, 1.0 km/s, 9.4 ps, 4.3%; branch 1 at q = (0, 1/5, 1/3), ×6, 8 cm⁻¹, 1.0 km/s, 2.6 ps, 4.3%; branch 3 at q = (1/5, 0, 0), ×6, 14 cm⁻¹, 1.6 km/s, 0.76 ps, 3.5%; branch 2 at q = (1/5, 0, 0), ×6, 7 cm⁻¹, 0.99 km/s, 1.9 ps, 3.4%; branch 1 at q = (1/5, 0, 0), ×6, 4 cm⁻¹, 0.69 km/s, 3.4 ps, 3.0%. The modes nearest Γ also stand for the longer waves that the mesh misses, so their shares, and those of the lowest frequencies, depend on the mesh. The four-phonon rates are sampled at random, so the lifetime and share of a mode that is scattered mostly that way can be far off.", "It would be 4% higher without four-phonon scattering, the same with one isotope of each element, and the same by relaxation times. Tunnelling between modes gives 99% of it, or 1.9 W/(m K), which is left out of the shares of the heat above. In grains of 100 nm, whose walls scatter every phonon, it is 1.89 W/(m K), or 100% as much. That includes 1.9 W/(m K) of tunnelling, which was calculated again with the walls' scattering added to the modes' widths. Of the heat in those grains, tunnelling aside, half is carried below 16 cm⁻¹ and nine tenths below 58, and the lowest three branches carry 73%. With tunnelling, the conductivity within such a grain is 2.46 W/(m K) along a, 2.46 along b and 0.73 along c. Tunnelling isn't calculated again for the mean values without four-phonon scattering and with one isotope of each element, but is held at 1.9 W/(m K).", "By the fitted force constants, the lowest optical mode at Γ is 32 cm⁻¹, moving the atoms mostly perpendicular to c, with 59% of its kinetic energy on U and 34% on O (19% on O3); and the lowest mode of the waves that double the cell, at q = (1/2, 0, 1/2), is 17 cm⁻¹, moving the atoms mostly perpendicular to c, with 49% of its kinetic energy on U and 34% on O (19% on O3). Under 40 cm⁻¹ the fit can be off by tens of cm⁻¹, and can hide a weak instability. A mode can be low because its atoms are heavy, so these shares needn't show which atom is held most loosely.", "At 600 K its phonons are strongly damped. Heat then also shifts their frequencies, which is left out, and can change the value by a third or more. The widths and the four-phonon share may be too high, and the conductivity too low, since the crystal has stiff bonds, with phonons up to 1572 cm⁻¹, and where such bonds swing, as in a molecular ion, this method can overstate four-phonon scattering.", "In its harmonic spectrum, by frozen waves, a mode at Γ or on the zone's boundary is too soft, beside the calculation's noise, to be sure of its frequency or that it's real."]}, "run_times": {"this_property": ["Drawing of randomly displaced supercells: 3 s on 4 vCPUs (AMD EPYC).", "r²SCAN single point, 50 runs: from 31 s (96 atoms, 2 k-points) to 4.3 min (160 atoms, 4 k-points) on 16 vCPUs, summing to 83 min.", "r²SCAN DFPT permittivity and Born charges with their ground state (32 atoms, 3×3×3 k-mesh): 2.0 min on 16 vCPUs (AMD EPYC).", "phono3py and FourPhonon, phonon Boltzmann transport with three-phonon scattering and randomly sampled four-phonon processes, after a fit of force constants to given forces (32 atoms, 225 three-phonon q-points): 5.7 min on 16 vCPUs (AMD EPYC).", "Together these used 24 vCPU-hours."]}}